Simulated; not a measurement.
{"formula": "BaYMgNbO6", "space_group": "P1", "property": "band gap", "method": {"name": "HSE06, without phonons or spin–orbit coupling, but for the values that name the coupling", "program": "dft"}, "notes": ["HSE06's band edges were sought on its k-mesh, at points where the ground state's bands lie at or near their edges, and where its own levels pointed to a narrower gap. So a place that symmetry doesn't fix is usually taken from those bands, and is only rough.", "Coordinates of k are in the reciprocal axes of the conventional cell."], "structure": {"cell": {"a": 5.632, "b": 5.629, "c": 5.639, "alpha": 90.72, "beta": 118.94, "gamma": 119.8}, "sites": [["Ba", "1a", 0, 0, 0], ["Y", "1a", 0.003, 0.5294, 0.4745], ["Mg", "1a", 0.5039, 0.2551, 0.7528], ["Nb", "1a", 0.5042, 0.7502, 0.2547], ["O", "1a", 0.0132, 0.5259, 0.0676], ["O", "1a", 0.4436, 0.901, 0.9331], ["O", "1a", 0.4495, 0.5404, 0.5339], ["O", "1a", 0.5078, 0.4574, 0.0699], ["O", "1a", 0.6213, 0.1138, 0.4898], ["O", "1a", 0.9969, 0.9389, 0.4874]], "relaxed_in": "r²SCAN", "starting_structure": "a calculated one from the Alexandria database"}, "values": {"band_gap_eV": 5.02, "gap_type": "indirect", "valence_top_at": "Γ", "conduction_bottom_at": "zone-boundary point k = (0.5, 0, −0.5)", "least_direct_gap_eV": 5.15, "least_direct_gap_at": "near k = (−0.37, 0.04, 0.36)", "band_gap_with_spin_orbit_eV": 5.01}, "ground_state": {"method": "r²SCAN", "program": "dft", "energy_above_hull_meV_per_atom": 87, "band_gap_eV": 3.95, "magnetic_order": "none"}, "notes_on_the_results": {"notes": ["The gap with spin–orbit coupling is HSE06's, less the 0.01 eV that the coupling takes from the gap in r²SCAN on this structure."], "on_the_method": {"known_error": "In our tests on 35 oxides of early transition metals to which it gave over 4 eV, HSE06's gap was always wider than the measured one, mostly an edge of absorption, by 1.0 eV on average."}}, "run_times": {"this_property": ["HSE06 single point with band energies (10 atoms, 48 k-points, bands at 7 k-points): 12 s on 16 vCPUs (AMD EPYC).", "r²SCAN+SOC single point with band energies (10 atoms, 4×4×4 k-mesh, with a search for the band edges over many further k-points): 24 s on 16 vCPUs (AMD EPYC).", "Together these used 9.6 vCPU-minutes.", "Of these, the runs added for a study of the band edges with spin–orbit coupling (methods run: r²SCAN+SOC) used 6.4 vCPU-minutes.", "A calculation may also rest on runs that weren't added for it."]}}